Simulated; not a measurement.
{"formula": "Zn2Ga6Al", "space_group": "R3", "property": "optical response and colour of a metal", "method": {"name": "r²SCAN", "program": "dft", "known_error": "In our tests on 21 metals, its reflectance near 633 nm missed the measured one by 4 percentage points in the median, but by 19 to 28 in copper, TiN and AuAl₂, and in an earlier test by 38 in VN."}, "notes": ["The spectrum is that of independent particles, without local fields or spin–orbit coupling. The free electrons' damping isn't calculated, but taken as 0.1 eV. The transitions between bands are smeared by 0.1 eV, and their lifetimes, which would smooth peaks and dips, are left out.", "A reflectance is a flat surface's at normal incidence, and the colour is that of its mirror reflection in daylight. They and ε are means over polarisations. The film is free-standing and has that mean ε, and the sunlight is AM1.5G. The sphere is far smaller than the wavelength, and a value for a range is a mean over photon energy.", "The lowest plasmon is taken as the first energy at which ε₁ rises through zero with an ε₂ under 2, or under 5 if that zero is sharp. The strongest peak of energy loss can lie far higher. Over 8 eV ε₁ often grazes zero, so the plasmon can be many eV wide, and another zero could have counted. Its energy hasn't been tested against measurement."], "caution": "The crystal's structure or ground state is in some doubt; see the notes after the results.", "structure": {"cell": {"a": 6.072, "c": 15.07}, "sites": [["Zn", "3a", 0, 0, 0], ["Zn", "3a", 0, 0, 0.1671], ["Ga", "9b", 0.064, 0.4225, 0.2396], ["Ga", "9b", 0.0852, 0.6771, 0.4254], ["Al", "3a", 0, 0, 0.3356]], "relaxed_in": "r²SCAN", "starting_structure": "a calculated one from the Alexandria database"}, "values": {"unscreened_plasma_energy_of_free_electrons_eV": 7.3, "least_unscreened_plasma_energy_over_polarisations_eV": 6.93, "polarisation_of_plasmon_and_onset": "none, as they are those of the mean ε", "lowest_plasmon_eV": 13.63, "interband_onset_eV": null, "reflectance_percent": {"450 nm": 86, "550 nm": 85, "633 nm": 86, "650 nm": 86}, "permittivity_at_633_nm": {"ε1": -44, "ε2": 29}, "interband_ε2": {"0.5 eV": 224, "0.75 eV": 145, "1 eV": 100, "1.25 eV": 72, "1.5 eV": 50, "2 eV": 26, "3 eV": 8.3, "5 eV": 2.2}, "plasmonic_quality_−ε1/ε2_at_633_nm": 1.5, "colour_CIELAB": {"L*": 94, "a*": 0, "b*": 0, "C*": 1}, "sunlight_absorbed_by_an_opaque_piece_percent": 14, "daylight_through_a_10_nm_film_percent": 10, "width_of_hyperbolic_range_eV": 0.0, "absorption_of_a_small_sphere_in_water_um2_per_um3": {"400 to 700 nm": 4.3, "700 to 1350 nm": 1.2}, "mean_interband_ε2_from_800_to_2500_nm": 111}, "ground_state": {"method": "r²SCAN", "program": "dft", "energy_above_hull_meV_per_atom": 109, "magnetic_order": "none"}, "notes_on_the_results": {"notes": ["The free electrons' plasma energy is 7.30 eV (7.5 across c and 6.9 along c). With the transitions between bands, the lowest plasmon lies at 13.63 eV, where the mean ε₁ rises through zero and ε₂, with the free electrons' part, is 0.22.", "The mean ε₂ of the transitions between bands is already over 1 at 0.3 eV, the lowest energy that is looked at, so no onset is given. A clear window, in which it stays under 1 just above the plasmon, is looked for only where the plasmon lies under 5 eV.", "The absorption of a small sphere of it in water has no strong, clear peak between 0.5 and 5 eV, but rises to 57 μm² per μm³ by 5 eV. The sphere's plasmon needs ε₁ near −3.5 and a small ε₂.", "The remaining notes are on the crystal's structure and ground state.", "The crystal's relaxation moved far from the starting structure."]}, "run_times": {"this_property": ["r²SCAN single point with independent-particle optics (9 atoms, 7×7×7 k-mesh, 103 bands, k·p interpolation between the k-points): 97 s on 4 vCPUs (AMD EPYC)."]}}